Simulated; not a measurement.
{"formula": "Cs2Na3TlO4", "space_group": "P2_1/c", "property": "surface energy and band edges", "of": {"face": "(0 0 1)", "termination": "Na, with Na at 0.09 Å and O at 0.60 Å beneath it as cut"}, "method": {"name": "r²SCAN on a slab, with HSE06 for the band edges that are marked so", "program": "dft", "known_error": "In our tests on ten faces, ionisation energies were on average 0.4 eV off in HSE06 and 0.8 in r²SCAN, and up to 1.1 and 1.7 too low (MgO), and seven faces' affinities 0.3 and 0.4 eV off on average, and up to 0.9 and 1.2; the surface energy is untested."}, "notes": ["The cut breaks 6.1 Cs–O (2.97 to 3.15 Å) and 6.1 Na–O (2.26 to 2.31 Å) bonds per nm², for the two new faces together.", "The slab is bare and stoichiometric. A learned potential (PET-OMat) chose its cut and starting positions, from which r²SCAN relaxed it, with its middle held. A reconstruction may have been missed.", "The remaining notes are on the crystal's structure and ground state.", "The gap in r²SCAN is typically 20 to 30% too narrow, by our tests."], "structure": {"cell": {"a": 6.409, "b": 10.152, "c": 12.618, "beta": 111.15}, "sites": [["Cs", "4e", 0.216, 0.23, 0.1085], ["Cs", "4e", 0.2182, 0.002, 0.8641], ["Na", "4e", 0.1143, 0.7436, 0.198], ["Na", "4e", 0.1373, 0.0073, 0.4315], ["Na", "4e", 0.4089, 0.5254, 0.7945], ["Tl", "4e", 0.4022, 0.7199, 0.0631], ["O", "4e", 0.2357, 0.5586, 0.123], ["O", "4e", 0.2479, 0.1772, 0.3456], ["O", "4e", 0.2753, 0.5985, 0.6085], ["O", "4e", 0.2744, 0.6902, 0.8805]], "relaxed_in": "r²SCAN", "starting_structure": "a calculated one from the Materials Project", "slab": {"atoms": 80, "thickness_A": 23.5, "surface_cell": {"a": 6.41, "b": 10.15, "gamma": 90.0}}}, "values": {"surface_energy_J_per_m2": 0.36, "ionisation_energy_eV": 3.34, "electron_affinity_eV": 1.3, "ionisation_energy_hse06_eV": 3.96, "electron_affinity_hse06_eV": 1.03, "gap_at_face_eV": 2.04, "tensile_surface_stress_averaged_over_directions_N_per_m": 0.6, "outer_atoms_move_out_from_slab_middle_A": {"Na": -0.17}}, "ground_state": {"method": "r²SCAN", "program": "dft", "energy_above_hull_meV_per_atom": 0, "magnetic_order": "none"}, "notes_on_the_results": {"notes": ["The values leave out spin–orbit coupling, which takes the crystal's gap from 2.04 to 2.04 eV, and can move both band edges."]}, "run_times": {"this_property": ["The learned potential PET-OMat, first guess at the structure, which DFT may not use (40 atoms): 11 s on 4 vCPUs (AMD EPYC).", "The learned potential PET-OMat, screening and relaxations of candidate slabs, 4 runs: from 99 s (at most 128 atoms, 1 face) to 9.2 min (at most 128 atoms, 13 faces) on 16 vCPUs, summing to 19 min.", "r²SCAN relaxation in a fixed cell, 6 runs (cell with vacuum): from 57 s (80 atoms, 4 k-points, 4 steps) to 3.4 min (120 atoms, 6 k-points, 6 steps) on 16 vCPUs (Intel Xeon), summing to 12 min.", "r²SCAN single point, 11 runs: from 15 s (40 atoms, 20 k-points) to 2.2 min (120 atoms, 8 k-points, cell with vacuum) on 16 vCPUs (Intel Xeon), summing to 9.7 min.", "r²SCAN single point (40 atoms, 4 k-points, cell with vacuum): 63 s on 4 vCPUs (Intel Xeon).", "r²SCAN single point with band energies, 4 runs: from 17 s (40 atoms, 16 k-points, bands at 1 k-point) to 4.0 min (120 atoms, 8 k-points, bands at 17 k-points, cell with vacuum) on 16 vCPUs (Intel Xeon), summing to 10 min.", "r²SCAN single point with band energies (40 atoms, 12 k-points, bands at 1 k-point): 14 s on 4 vCPUs (AMD EPYC).", "HSE06 single point with band energies (40 atoms, 12 k-points, bands at 1 k-point): 59 s on 32 vCPUs (Intel Xeon).", "HSE06 single point, 3 runs (cell with vacuum): from 71 s (40 atoms, 4 k-points) to 2.6 min (80 atoms, 2 k-points) on 16 vCPUs (Intel Xeon), summing to 6.0 min.", "Together these used 16 vCPU-hours.", "These runs were for 3 cuts of its faces together."]}}